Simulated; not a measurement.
{"formula": "La3MgAlTe7", "space_group": "P6_3", "property": "refractive index and optical absorption", "method": {"name": "r²SCAN with spin–orbit coupling, by independent particles, with the shift that would give HSE06's gap without the coupling, and without excitons, local fields or phonons", "program": "dft", "known_error": "In our tests it missed 15 measured gaps of compounds of Tl, Pb or Bi by 0.4 eV on average, mostly too low, and eight refractive indices were 4% too high."}, "notes": ["Each transition is smeared by 0.1 eV, which limits how well an onset is placed.", "r²SCAN misplaces the f levels of La, so the transitions from or to them are unreliable.", "The onsets share the error of HSE06's gap. In our tests on 150 semiconductors to which it gave 1 to 4 eV, HSE06 missed the measured gap by 0.3 eV on average, and was up to about 1 eV too narrow in ionic ones.", "The remaining notes are on the crystal's structure and ground state.", "The gap in r²SCAN+rVV10 is typically 20 to 30% too narrow, by our tests.", "With spin–orbit coupling a gap in r²SCAN+rVV10 is usually too narrow, so it needn't be nearer the real one than the gap without."], "caution": "Some of these results are doubtful; see the notes after them.", "values": {"refractive_index_at_long_wavelengths": 2.98, "electronic_permittivity": 8.86, "refractive_index_at_589_nm": 3.53, "refractive_index_at_589_nm_by_polarisation": {"across c": 3.53, "along c": 3.54}, "birefringence_at_long_wavelengths": 0.008, "birefringence_at_589_nm": 0.014, "abbe_number": null, "onset_of_direct_absorption_at_1_per_μm_eV": 2.17, "onset_above_band_gap_eV": 0.4, "onset_of_direct_absorption_at_10_per_μm_eV": 2.52, "direct_absorption_at_589_nm_per_μm": 0.46, "efficiency_of_an_ideal_solar_cell_0.5_μm_thick_by_direct_absorption_percent": 15.8}, "structure": {"cell": {"a": 11.243, "c": 6.983}, "sites": [["La", "6c", 0.1565, 0.3762, 0], ["Mg", "2a", 0, 0, 0.3038], ["Al", "2b", "1/3", "2/3", 0.4111], ["Te", "2b", "1/3", "2/3", 0.7827], ["Te", "6c", 0.1051, 0.2469, 0.5631], ["Te", "6c", 0.0862, 0.565, 0.2707]], "relaxed_in": "r²SCAN+rVV10", "starting_structure": "a guess, made by putting other elements into another crystal's structure, and relaxing or resizing it with learned potentials"}, "ground_state": {"method": "r²SCAN+rVV10", "program": "dft", "energy_above_hull_meV_per_atom": 0, "magnetic_order": "none"}, "notes_on_the_results": {"notes": ["Every transition is moved up by 0.29 eV, which without the coupling would make the least direct gap 2.20 eV, as in HSE06. The coupling narrows r²SCAN's least direct gap by 0.26 eV, to 1.65 eV, which the shift makes 1.93 eV. It narrows r²SCAN's band gap by 0.27 eV, and the same change turns the 2.04 eV in HSE06 into 1.76 eV.", "The absorption at 589 nm is rough: near that height above the edge, a sum on this k-mesh without the coupling can give over three times the converged absorption. The absorption that is given below without the coupling is the converged one.", "The polarisations' onsets lie close together: their spread, from where one reaches 1 per μm to where all do, is 0.02 eV.", "Up to 9 eV, the mean ε₂, smoothed by 0.1 eV, has a peak of 13 at 3.7 eV.", "Light of 589 nm lies above the direct gap, so the index there is the real part of a complex one, which we haven't tested and which can change fast with the wavelength. The mean index rises by 0.5954 from 656 to 486 nm, for an Abbe number of 4.3, which doesn't count, since the crystal absorbs at or near those wavelengths.", "Sunlight (AM1.5G) offers 20.7 mA/cm² above the band gap of 1.76 eV, of which a film 500 nm thick on a mirror, with no reflection at its front, absorbs 11.8 by direct transitions. With only the radiative loss of a perfect absorber with that gap, a film's efficiency would be 15.8%.", "Without the coupling, by the same functional and shift, absorption would reach 1 per μm at 2.37 eV, which is 0.33 eV above its band gap of 2.04 eV; the index at 589 nm would be 3.44; a film's efficiency would be 13.1%.", "The remaining notes are on the crystal's structure and ground state.", "The ground state's band edges weren't searched for again with spin–orbit coupling, so its gap with that may be too wide."]}, "run_times": {"this_property": ["r²SCAN single point (24 atoms, 16 k-points): 19 s on 4 vCPUs (AMD EPYC).", "r²SCAN single point (24 atoms, 96 k-points): 23 s on 16 vCPUs (AMD EPYC).", "r²SCAN single point with band energies, 2 runs (24 atoms, 16 k-points): 22 s (bands at 15 k-points) and 37 s (bands at 29 k-points) on 16 vCPUs (AMD EPYC).", "HSE06 single point with band energies (24 atoms, 16 k-points, bands at 5 k-points): 58 s on 32 vCPUs (AMD EPYC).", "r²SCAN+SOC single point with band energies (24 atoms, 16 k-points, with a search for the band edges over many further k-points): 54 s on 16 vCPUs (AMD EPYC).", "r²SCAN+SOC single point with independent-particle optics (24 atoms, 36 k-points, 972-point k-mesh for the optics, 724 bands): 31 min on 16 vCPUs (AMD EPYC).", "r²SCAN single point with independent-particle optics (24 atoms, 36 k-points, 972-point k-mesh for the optics, 362 bands): 5.0 min on 16 vCPUs (AMD EPYC).", "r²SCAN single point with independent-particle optics (24 atoms, 36 k-points, 362 bands, k·p interpolation between the k-points): 4.9 min on 4 vCPUs (AMD EPYC).", "Together these used 11 vCPU-hours."]}}